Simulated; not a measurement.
{"formula": "Ca2ScAlO", "space_group": "P4/mmm", "property": "relaxed structure and formation energy", "method": {"name": "r²SCAN", "program": "dft", "known_error": "On compounds other than oxides and halides in our tests, it missed measured formation enthalpies by 0.06 eV per atom and volumes by 1.6% on average. Its competing phases and elements may have used any of our builds. Put on one zero, their energies agreed within 0.13 meV per atom in nine of ten, but about one magnetic run in fifty ended in another state."}, "notes": ["A learned potential took the relaxation's first steps, and DFT finished it. No distortion of lower symmetry was looked for, except any that an order of spins or orbitals brings, so the crystal may be unstable against one.", "The hull is built from a list of measured and predicted phases of these elements, in the same method. Most of those were relaxed by a learned potential and then loosely by DFT, which in a few left the potential's cell as it was.", "In our tests the cohesive energies of 22 transition metals missed by 0.4 eV per atom on average, and a compound carries its elements' errors in proportion.", "The states at the Fermi level are averaged over about 0.1 eV.", "The formation energy is relative to fcc Ca, hcp Sc (ferromagnetic in r²SCAN, unlike the real metal; the moments lower that metal by about 40 meV per Sc atom), fcc Al and O₂ molecules.", "Our list of phases has no other structure of this formula, so none was compared."], "values": {"formation_energy_eV_per_atom": -1.398, "energy_above_hull_meV_per_atom": 81, "cohesive_energy_eV_per_atom": 4.32, "band_gap_eV": 0.0, "states_at_fermi_level_per_eV_per_atom": 0.22, "unenhanced_sommerfeld_coefficient_mJ_per_K2_per_mol_of_atoms": 0.52, "density_g_per_cm3": 2.76, "volume_Å3_per_atom": 20.21, "magnetic_order": "none", "dimensions_of_bonding": 3, "is_polar": false, "nearest_neighbours_Å": {"Sc–O": 2.26, "Ca–O": 2.36, "Ca–Al": 3.27}, "neighbours": {"Ca": "2 O at 2.36 Å (180° apart), 4 Sc at 3.27 Å and 4 Al at 3.27 Å", "Sc": "2 O at 2.26 Å (180° apart), 8 Ca at 3.27 Å and 4 Al at 3.34 Å", "Al": "8 Ca at 3.27 Å and 4 Sc at 3.34 Å [cuboctahedron]", "O": "2 Sc at 2.26 Å and 4 Ca at 2.36 Å [OSc₂Ca₄ octahedron]"}, "shortest_distances_of_other_pairs_Å": {"Ca–Ca": 3.34}, "lowest_mixture_of_other_formulas": [{"formula": "CaO", "space_group": "Fm-3m", "share_of_atoms": 0.4, "formation_energy_eV_per_atom": -3.219, "structure_is_from": "the Materials Project"}, {"formula": "ScAl", "space_group": "Pbam", "share_of_atoms": 0.4, "formation_energy_eV_per_atom": -0.479, "structure_is_from": "OQMD"}, {"formula": "Ca", "share_of_atoms": 0.2}], "energy_above_that_mixture_meV_per_atom": 81}, "structure": {"cell": {"a": 4.727, "c": 4.522}, "sites": [["Ca", "2e", 0, 0.5, 0.5], ["Sc", "1a", 0, 0, 0], ["Al", "1c", 0.5, 0.5, 0], ["O", "1b", 0, 0, 0.5]], "relaxed_in": "r²SCAN", "before_relaxation": {"source": "a calculated one from the Alexandria database", "space_group": "P4/mmm", "cell": {"a": 4.792, "c": 4.48}, "sites": [["Ca", "2e", 0, 0.5, 0.5], ["Sc", "1a", 0, 0, 0], ["Al", "1c", 0.5, 0.5, 0], ["O", "1b", 0, 0, 0.5]]}}, "notes_on_the_results": {"notes": ["No lower state came from starting with parallel or opposed spins.", "It has no gap, as the valence and conduction bands overlap, by at least 0.27 eV."]}, "run_times": {"relaxation_and_ground_state": ["The learned potential PET-MAD, first guess at the structure, which DFT may not use (5 atoms): 10 s on 4 vCPUs (AMD EPYC).", "r²SCAN single point, 11 runs: from 5 s (5 atoms, 96 k-points, spin-polarised) to 12 s (5 atoms, 864 k-points) on 4 vCPUs, summing to 84 s.", "r²SCAN relaxation (5 atoms, 360 k-points, 6 steps): 16 s on 4 vCPUs (Intel Xeon).", "r²SCAN single point with band energies, 3 runs (5 atoms, 432 k-points): from 5 s (bands at 18 k-points) to 10 s (bands at 12 k-points) on 4 vCPUs, summing to 25 s.", "r²SCAN single point with band energies (5 atoms, 432 k-points, bands at 631 k-points): 9 s on 16 vCPUs (Intel Xeon).", "Together these used 11 vCPU-minutes."]}}